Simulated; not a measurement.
{"formula": "Rb3Ge2TaO8", "space_group": "P-3m1", "property": "Bader charges", "method": {"name": "r²SCAN, with Bader's analysis of the density", "program": "our DFT code", "known_error": "In our tests on over 100 crystals, our DFT code's and VASP's mean charges of an element differed by 0.01 e in the median, and by about 0.3 e at most, in perchlorates, where our DFT code's match a calculation with all the electrons."}, "notes": ["A Bader charge is not an oxidation state: in a salt it's usually smaller, and in an alloy it also counts how the atoms share the space.", "Our own script averages the atoms' charges, and gives any maximum of the density on a bond between two like atoms of a non-metal or metalloid to those atoms.", "The values leave out spin–orbit coupling.", "The remaining notes are on the crystal's structure and ground state.", "In a wide-gap oxide of Ti, V, Nb, Ta, Mo or W, the gap in r²SCAN is typically 0 to 15% below the measured edge of absorption, by our tests."], "values": {"mean_charges_e": {"Rb": 0.87, "Ge": 2.45, "Ta": 3.11, "O": -1.33}, "mean_basin_volumes_Å3": {"Rb": 25.2, "Ge": 7.6, "Ta": 8.9, "O": 16.4}}, "structure": {"cell": {"a": 5.645, "c": 8.358}, "sites": [["Rb", "1a", 0, 0, 0], ["Rb", "2d", "1/3", "2/3", 0.2324], ["Ge", "2d", "1/3", "2/3", 0.7117], ["Ta", "1b", 0, 0, 0.5], ["O", "2d", "1/3", "2/3", 0.9144], ["O", "6i", 0.1642, 0.8358, 0.6373]], "relaxed_in": "r²SCAN", "starting_structure": "a calculated one from the Alexandria database"}, "ground_state": {"method": "r²SCAN", "program": "our DFT code", "energy_above_hull_meV_per_atom": 30, "magnetic_order": "none"}, "run_times": {"this_property": ["Our DFT code, r²SCAN single point with Bader charges (14 atoms, 240 k-points): 27 s on 4 vCPUs (Intel Xeon)."]}}